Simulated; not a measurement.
{"formula": "C18H15Cl2NO3", "space_group": "P-1", "property": "orbital make-up of the electronic states", "method": {"name": "r²SCAN+rVV10, with Löwdin's projections of the states", "program": "our DFT code", "known_error": "In our tests on 61 crystals, our DFT code and VASP agreed within 0.05 eV on a centre and 1 point on a share nine times in ten, but another choice of orbitals often changes a share by 10 to 60% of itself, and typically moves a centre by 0.1 eV, or by 0.3 for an early metal's d and 0.7 for a metal's p."}, "notes": ["Our DFT code projects the states on free atoms' orbitals, made orthogonal by Löwdin's method, and our own script averages over energy, so counts and shares are approximate.", "A shell's centre is the mean energy of the middle 80% of its filled states, over all its element's atoms, and its marks are the means around their 10% and 90% points. Its count includes its share of the bonds, so a formally empty shell has one too.", "What a shell has below the lowest energy that is counted, as in the 2s bands of N, O and F, is left out, so its count can be short.", "Energies are from the valence-band top, and states are counted down to −12 eV. A shell may have gaps between its marks, so its centre is a mean and needn't be a level. Weight in a distant band can pull a mark far out, and the centre too.", "The shares of the highest filled and the lowest empty state are means over any states that are degenerate with them. Those within 0.3 eV can differ, since a flatter band nearby can outweigh that state.", "The rest of the states lies in shells that aren't named, such as most elements' outer s, or in no orbital, as between the atoms.", "The remaining notes are on the crystal's structure and ground state.", "In a crystal of molecules, the gap in r²SCAN+rVV10 was typically 35 to 45% narrower than by G₀W₀ in our tests."], "values": {"filled_shells": {"C 2p": {"electrons_per_atom": 2.7, "centre_eV": -4.89, "lower_mark_eV": -9.2, "upper_mark_eV": -1.3}, "H 1s": {"electrons_per_atom": 0.7, "centre_eV": -5.27, "lower_mark_eV": -9.7, "upper_mark_eV": -2.4}, "O 2p": {"electrons_per_atom": 4.5, "centre_eV": -3.77, "lower_mark_eV": -7.7, "upper_mark_eV": -0.6}, "N 2p": {"electrons_per_atom": 3.5, "centre_eV": -3.23, "lower_mark_eV": -4.5, "upper_mark_eV": -2.3}, "Cl 3p": {"electrons_per_atom": 5.1, "centre_eV": -3.03, "lower_mark_eV": -6.3, "upper_mark_eV": -1.2}}, "shares_within_0.3_eV_of_the_valence_band_top_percent": {"C 2p": 62, "O 2p": 21, "Cl 3p": 11, "H 1s": 4, "the rest": 2}, "shares_within_0.3_eV_of_the_conduction_band_bottom_percent": {"C 2p": 82, "O 2p": 14, "H 1s": 1, "the rest": 3}, "shares_of_the_highest_filled_state_percent": {"C 2p": 82, "O 2p": 11, "Cl 3p": 4, "H 1s": 3, "the rest": 1}, "shares_of_the_lowest_empty_state_percent": {"C 2p": 81, "O 2p": 15, "H 1s": 1, "the rest": 3}}, "structure": {"cell": {"a": 6.816, "b": 9.621, "c": 13.564, "alpha": 91.12, "beta": 104.22, "gamma": 108.23}, "sites": [["C", "2i", 0.003, 0.1115, 0.1779], ["C", "2i", 0.0075, 0.3302, 0.4053], ["C", "2i", 0.0262, 0.1362, 0.7906], ["C", "2i", 0.0235, 0.9782, 0.1496], ["C", "2i", 0.065, 0.866, 0.7357], ["C", "2i", 0.0925, 0.1189, 0.7037], ["C", "2i", 0.0957, 0.7231, 0.7069], ["C", "2i", 0.1074, 0.9838, 0.6767], ["C", "2i", 0.1226, 0.7095, 0.5241], ["C", "2i", 0.2165, 0.4094, 0.4375], ["C", "2i", 0.3346, 0.7872, 0.553], ["C", "2i", 0.3414, 0.739, 0.7337], ["C", "2i", 0.3595, 0.5935, 0.7184], ["C", "2i", 0.386, 0.6203, 0.0737], ["C", "2i", 0.4387, 0.8024, 0.8463], ["C", "2i", 0.4492, 0.8206, 0.4743], ["C", "2i", 0.4552, 0.837, 0.6625], ["C", "2i", 0.4592, 0.751, 0.017], ["H", "2i", 0.0221, 0.6396, 0.752], ["H", "2i", 0.0453, 0.6723, 0.4436], ["H", "2i", 0.0816, 0.9652, 0.084], ["H", "2i", 0.135, 0.2093, 0.6585], ["H", "2i", 0.1535, 0.9717, 0.607], ["H", "2i", 0.213, 0.5667, 0.0457], ["H", "2i", 0.2929, 0.4418, 0.5182], ["H", "2i", 0.3138, 0.4412, 0.384], ["H", "2i", 0.3494, 0.7791, 0.3949], ["H", "2i", 0.3672, 0.1972, 0.9611], ["H", "2i", 0.3869, 0.8348, 0.0268], ["H", "2i", 0.3814, 0.1656, 0.3253], ["H", "2i", 0.4236, 0.657, 0.1548], ["H", "2i", 0.4663, 0.5402, 0.0668], ["H", "2i", 0.4709, 0.9511, 0.6835], ["O", "2i", 0.36, 0.1113, 0.5083], ["O", "2i", 0.3944, 0.6989, 0.9081], ["O", "2i", 0.469, 0.0682, 0.1275], ["N", "2i", 0.3773, 0.481, 0.7001], ["Cl", "2i", -0.0002, 0.6973, 0.1743], ["Cl", "2i", 0.0768, 0.2534, 0.1024]], "relaxed_in": "r²SCAN+rVV10", "starting_structure": "a measured one from the Crystallography Open Database"}, "ground_state": {"method": "r²SCAN+rVV10", "program": "our DFT code", "energy_above_hull_meV_per_atom": 297, "magnetic_order": "none"}, "run_times": {"this_property": ["Our DFT code, r²SCAN+rVV10 single point with density of states (78 atoms, 36 k-points, 270-point k-mesh for the density of states): 2.6 min on 16 vCPUs (AMD EPYC)."]}}